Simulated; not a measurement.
{"layers_of": "P", "formula": "P", "series": "Only the coverage changes.", "face": "IrSi(011)", "about": "Part of a network of reactions for the thermal atomic layer deposition of IrSi on itself. The slab was cut from the crystal at rev-vdW-DF2's lattice (a = 5.556, b = 3.295, c = 6.265 Å), and is 7.4 Å thick, with its lowest 50% of atoms held and Si outermost. In rev-vdW-DF2 it had the lowest surface energy, by only 1 to 3%, of 38 endings of 9 low-index faces that aren't polar, each in its smallest cell, at chemical potentials midway between those of the film's equilibria with its two neighbouring solids. In rev-vdW-DF2's tests of this slab with Cl, CO and an adatom, a finer k-mesh than the energies' moved an energy of adsorption by up to 0.03 eV (1.6%), and more held layers by 0.07 eV (4.1%), where the percentages are of those energies' mean size.", "method": "Plane-wave PAW DFT in our DFT code. rev-vdW-DF2 made the structures and vibrations, from starts that learned potentials proposed, and r²SCAN+rVV10, optB88-vdW and RPBE are single points on those structures. optB88-vdW is close kin to rev-vdW-DF2, so their agreement shows little. RPBE has no dispersion, so it binds large fragments too weakly, to the slab and to each other. A star marks what is adsorbed. Energies are electronic, with no zero-point energy unless they say so. PET-MAD ran with D3 dispersion. The slab is Ir48Si48, with its lowest 48 atoms held, in a cell of 1.57 nm² by 22.5 Å, with a dipole correction. Its k-mesh is 2×2 shifted for structures and 2×2 shifted for energies, which are extrapolated from a Gaussian smearing of 0.2 eV. Each energy had a search for lower electronic states. rev-vdW-DF2's also tested for a magnet, and the other methods have spin only where it found one. Each layer is the lowest that was found with every copy whole and touching the slab, and with no atom of the slab over about 1.8 Å from its site. It has to repeat with the cell, so an order that doesn't fit is missed. Copies may not come within bonding distance, of about 1.25 single bonds, except by metal, Si or B atoms, or as bare P. Nothing here tests a layer against breaking up, or against a compound of the film.", "known_errors": ["Against 9 binding energies of H, O and small molecules on Ru, Rh and Ir, derived from measurements, the mean absolute error was 0.33 eV (29% of the mean size) in rev-vdW-DF2, 0.49 (43%) in r²SCAN+rVV10, 0.33 (29%) in optB88-vdW and 0.29 (25%) in RPBE. In rev-vdW-DF2, all of them were too strong. RPBE's error is mostly that of NH₃ and two alkanes, which it binds too weakly or not at all. In rev-vdW-DF2, 7 differences between them of over 0.2 eV (0.61 on average) were 25% off, and 100% had the right sign. So rev-vdW-DF2 missed our pass mark (0.2 eV and 25%, with differences under 50% off and 85% right in sign). Trends between faces are barely tested. No measured case had a halogen, a precursor or a large ligand, or was on Mo or a compound.", "Against the 7 densest layers seen in vacuum on Ru and Rh, the mean absolute error was 0.10 of a layer (17% of the mean size) in rev-vdW-DF2, 0.14 (23%) in r²SCAN+rVV10, 0.10 (17%) in optB88-vdW and 0.08 (14%) in RPBE. Ours end where one more molecule binds by under 30 kT, partly at assumed temperatures, and Cl's and Br's were 56% and 31% too dense in rev-vdW-DF2, though slow sticking may limit the measured ones. Against 2 measured falls of binding with coverage on Ru, the mean absolute error was 0.18 eV (41% of the mean size) in rev-vdW-DF2, 0.15 (34%) in r²SCAN+rVV10, 0.18 (40%) in optB88-vdW and 0.07 (16%) in RPBE. So rev-vdW-DF2 met our pass mark (20% in the layers, and 0.2 eV and 50% in the falls). No measured case was of a large ligand, or on Mo or a compound.", "For 42 random fragments and faces, a search twice as long from another seed differed by 0.010 eV a copy on average over 216 counts (4% of their mean change with coverage), and 0.24 at worst, where no atom of the slab had moved by over 0.8 Å. Where one had, it was 0.037 eV a copy on average over 69 counts (11% of their mean change with coverage), and 0.23 at worst.", "In 54 random cases with no spin in the narrower cells, VASP's r²SCAN+rVV10 gave the changes in a copy's mean energy with coverage within 0.011 eV of this program's on average (2.4% of their mean size), and 0.05 eV at worst."], "search": "At each count the learned potential PET-MAD began 64 to 96 relaxations, of ordered and random arrangements and of changes to the lowest. Another learned potential also ranked the lowest, with short anneals. DFT relaxed up to 5 of each count, and a lower one may exist.", "reaction": "PH3(g) → P* + 1.5 H2(g)", "how_to_read": "A further copy's energy is the mean for those added since the row before. Structures have z from the clean slab's highest atom. Only the last listed copy vibrates, with everything else still, and it needn't be a typical one.", "clean_face_in_rev-vdW-DF2": {"sides_Å": [[13.18, 0.0], [-5.57, 11.94]], "repeats_of_its_smallest_cell": 4, "work_function_eV": 4.95, "highest_atoms_Å": "Si 3.93 8.14 -1.54; Si -0.75 11.13 -1.54; Si 8.62 5.16 -1.54; Si 0.13 2.17 -1.54; Si 5.28 11.49 -1.54; Si 6.16 2.53 -1.54; Si -3.21 8.50 -1.54; Si 1.47 5.52 -1.54; Ir 6.87 0.32 -0.82; Ir 2.18 3.30 -0.82; Ir 5.99 9.27 -0.82; Ir -2.50 6.29 -0.82; Ir 1.63 7.85 -0.82; Ir -3.06 10.84 -0.82; Ir 6.31 4.87 -0.82; Ir 11.00 1.88 -0.82; Ir 7.51 11.87 -0.60; Ir 8.39 2.92 -0.60; Ir -0.98 8.88 -0.60; Ir 3.71 5.90 -0.60; Ir 3.34 10.33 -0.60; Ir 4.22 1.38 -0.60; Ir 8.02 7.35 -0.60; Ir -0.47 4.36 -0.60; Si 1.00 10.04 0.00; Si 1.89 1.09 0.00; Si 5.69 7.06 0.00; Si 10.38 4.07 0.00; Si 9.12 0.68 0.00; Si 4.43 3.66 0.00; Si 8.24 9.63 0.00; Si -0.25 6.65 0.00"}, "layers": [{"copies": 1, "per_nm²": 0.6, "each_further_copy_eV": {"rev-vdW-DF2": -0.78, "r²SCAN+rVV10": -0.97, "optB88-vdW": -0.64, "RPBE": -0.49, "range": "0.48 eV, 67% of their mean size (0.33 eV without RPBE)", "signs": "agree"}, "in_rev-vdW-DF2": {"copies_by_their_bonds": {"P to 2 Ir and 2 Si": 1}, "bonds_to_the_slab_Å": {"P–Ir": "2.49 to 2.61", "P–Si": "2.25 to 2.32"}, "mean_bader_charge_e": -0.55, "work_function_eV": 4.96, "largest_move_of_a_slab_atom_Å": 0.16, "the_last_copy's_wavenumbers_cm-1": "128 242 315", "structure_Å": "P -1.77 5.47 1.35"}}, {"copies": 4, "per_nm²": 2.5, "each_further_copy_eV": {"rev-vdW-DF2": -0.86, "r²SCAN+rVV10": -1.04, "optB88-vdW": -0.71, "RPBE": -0.56, "range": "0.48 eV, 61% of their mean size (0.33 eV without RPBE)", "signs": "agree"}, "mean_of_all_copies_eV": {"rev-vdW-DF2": -0.84, "r²SCAN+rVV10": -1.02, "optB88-vdW": -0.69, "RPBE": -0.54}, "in_rev-vdW-DF2": {"copies_by_their_bonds": {"P to 2 Ir and 2 Si": 4}, "bonds_to_the_slab_Å": {"P–Ir": "2.49 to 2.63", "P–Si": "2.25 to 2.31"}, "to_the_nearest_other_copy_Å": "5.55 to 5.56", "mean_bader_charge_e": -0.55, "work_function_eV": 4.96, "largest_move_of_a_slab_atom_Å": 0.27, "the_last_copy's_wavenumbers_cm-1": "122 247 313", "structure_Å": "P 2.86 2.39 1.32; P 6.66 8.36 1.32; P 1.97 11.34 1.32; P -1.83 5.37 1.32"}}, {"copies": 8, "per_nm²": 5.1, "each_further_copy_eV": {"rev-vdW-DF2": -0.96, "r²SCAN+rVV10": -0.75, "optB88-vdW": -1.0, "RPBE": -0.5, "range": "0.50 eV, 62% of their mean size (0.25 eV without RPBE)", "signs": "agree"}, "mean_of_all_copies_eV": {"rev-vdW-DF2": -0.9, "r²SCAN+rVV10": -0.88, "optB88-vdW": -0.85, "RPBE": -0.52}, "in_rev-vdW-DF2": {"copies_by_their_bonds": {"P to 2 Ir and 1 Si": 3, "P to 2 Ir": 2, "P to 1 Ir and 1 Si": 2, "P to 1 Si": 1}, "bonds_to_the_slab_Å": {"P–Ir": "2.33 to 2.70", "P–Si": "2.23 to 2.77"}, "to_the_nearest_other_copy_Å": "2.24 to 2.33", "contacts_of_bonding_length_between_copies": {"P–P": 5}, "mean_bader_charge_e": -0.15, "work_function_eV": 5.11, "largest_move_of_a_slab_atom_Å": 0.31, "the_last_copy_is_bonded": "P to 1 Ir and 1 Si", "the_last_copy's_wavenumbers_cm-1": "175 231 303", "structure_Å": "P 0.71 3.85 1.33; P 3.56 -0.26 1.44; P 0.61 5.92 2.22; P 4.17 11.01 1.52; P 2.42 6.94 1.36; P -2.56 9.50 1.18; P 11.55 0.41 1.25; P 0.31 11.89 1.47"}}, {"copies": 12, "per_nm²": 7.6, "each_further_copy_eV": {"rev-vdW-DF2": -0.91, "r²SCAN+rVV10": -0.96, "optB88-vdW": -0.85, "RPBE": -0.52, "range": "0.44 eV, 54% of their mean size (0.11 eV without RPBE)", "signs": "agree"}, "mean_of_all_copies_eV": {"rev-vdW-DF2": -0.91, "r²SCAN+rVV10": -0.91, "optB88-vdW": -0.85, "RPBE": -0.52}, "in_rev-vdW-DF2": {"copies_by_their_bonds": {"P to 2 Ir": 6, "P to 1 Si": 4, "P to 1 Ir": 1, "P to 1 Ir and 1 Si": 1}, "bonds_to_the_slab_Å": {"P–Ir": "2.32 to 2.49", "P–Si": "2.24 to 2.35"}, "to_the_nearest_other_copy_Å": "2.20 to 2.31", "contacts_of_bonding_length_between_copies": {"P–P": 10}, "mean_bader_charge_e": -0.12, "work_function_eV": 5.09, "largest_move_of_a_slab_atom_Å": 0.33, "the_last_copy_is_bonded": "P to 1 Ir and 1 Si", "the_last_copy's_wavenumbers_cm-1": "211 305 339", "structure_Å": "P 0.75 3.73 1.17; P 4.24 0.05 1.81; P 9.28 6.94 1.34; P -3.90 9.08 2.22; P 0.65 5.69 2.25; P 4.63 11.96 2.19; P 4.53 9.83 1.31; P 0.65 1.72 2.18; P -2.16 9.97 1.14; P 11.99 0.82 1.13; P 2.46 6.78 1.39; P 0.84 11.63 1.69"}}, {"copies": 16, "per_nm²": 10.2, "each_further_copy_eV": {"rev-vdW-DF2": -0.94, "r²SCAN+rVV10": -0.98, "optB88-vdW": -0.87, "RPBE": -0.57, "range": "0.41 eV, 49% of their mean size (0.11 eV without RPBE)", "signs": "agree"}, "mean_of_all_copies_eV": {"rev-vdW-DF2": -0.91, "r²SCAN+rVV10": -0.93, "optB88-vdW": -0.85, "RPBE": -0.53}, "in_rev-vdW-DF2": {"copies_by_their_bonds": {"P to 2 Ir": 8, "P to 1 Si": 8}, "bonds_to_the_slab_Å": {"P–Ir": "2.33 to 2.34", "P–Si": "2.36 to 2.37"}, "to_the_nearest_other_copy_Å": "2.28 to 2.29", "contacts_of_bonding_length_between_copies": {"P–P": 16}, "mean_bader_charge_e": -0.12, "work_function_eV": 4.91, "largest_move_of_a_slab_atom_Å": 0.3, "the_last_copy_is_bonded": "P to 2 Ir", "the_last_copy's_wavenumbers_cm-1": "270 309 361", "structure_Å": "P 4.56 9.70 1.21; P 0.76 3.73 1.21; P -0.12 12.68 1.21; P 9.25 6.71 1.21; P 5.49 2.82 2.24; P 9.29 8.80 2.24; P 0.80 5.81 2.24; P 10.17 -0.16 2.24; P 4.49 7.66 2.24; P 0.68 1.69 2.24; P -0.20 10.65 2.24; P 9.17 4.68 2.24; P 11.99 0.77 1.21; P 2.61 6.74 1.21; P 7.30 3.76 1.21; P -2.07 9.73 1.21"}}, {"copies": 17, "per_nm²": 10.8, "each_further_copy_eV": {"rev-vdW-DF2": -0.24, "r²SCAN+rVV10": -0.26, "optB88-vdW": -0.17, "RPBE": 0.3, "range": "0.56 eV, 231% of their mean size (0.09 eV without RPBE)", "signs": "differ, but only by RPBE's"}, "mean_of_all_copies_eV": {"rev-vdW-DF2": -0.87, "r²SCAN+rVV10": -0.89, "optB88-vdW": -0.81, "RPBE": -0.48}, "in_rev-vdW-DF2": {"copies_by_their_bonds": {"P to 1 Si": 8, "P to 2 Ir": 7, "P to 1 Ir and 1 Si": 2}, "bonds_to_the_slab_Å": {"P–Ir": "2.33 to 2.45", "P–Si": "2.31 to 2.81"}, "to_the_nearest_other_copy_Å": "2.18 to 2.30", "contacts_of_bonding_length_between_copies": {"P–P": 17}, "mean_bader_charge_e": -0.12, "work_function_eV": 4.96, "largest_move_of_a_slab_atom_Å": 0.35, "the_last_copy_is_bonded": "P to 1 Ir and 1 Si", "the_last_copy's_wavenumbers_cm-1": "244 297 340", "structure_Å": "P 4.55 9.66 1.20; P 0.74 3.71 1.19; P 4.53 1.35 1.86; P 9.23 6.68 1.19; P 5.29 3.38 2.31; P -3.85 8.73 2.23; P 0.79 5.81 2.20; P 4.59 11.74 2.23; P 4.45 7.60 2.19; P 0.67 1.68 2.23; P -0.03 10.07 2.31; P 9.11 4.66 2.21; P 11.97 0.75 1.20; P 2.59 6.73 1.14; P 7.26 3.79 1.17; P -2.03 9.64 1.20; P 0.77 12.08 1.80"}}, {"copies": 18, "per_nm²": 11.4, "mean_of_all_copies_eV": {"rev-vdW-DF2": -0.8, "r²SCAN+rVV10": -0.79, "optB88-vdW": -0.74, "RPBE": -0.4}, "in_rev-vdW-DF2": {"copies_by_their_bonds": {"P to 1 Si": 8, "P to 2 Ir": 6, "P to 2 Ir and 1 Si": 2, "P to 1 Ir and 1 Si": 1, "P to 1 Ir": 1}, "bonds_to_the_slab_Å": {"P–Ir": "2.31 to 2.58", "P–Si": "2.20 to 2.82"}, "to_the_nearest_other_copy_Å": "2.22 to 2.40", "contacts_of_bonding_length_between_copies": {"P–P": 19}, "mean_bader_charge_e": -0.14, "work_function_eV": 5.01, "largest_move_of_a_slab_atom_Å": 1.0, "the_last_copy_is_bonded": "P to 1 Ir", "the_last_copy's_wavenumbers_cm-1": "218 243 288", "structure_Å": "P -3.20 6.35 1.53; P 10.95 4.63 2.55; P 7.23 3.92 1.24; P -3.22 8.40 2.54; P -1.83 9.68 1.30; P 6.93 10.24 1.37; P 4.57 7.81 2.26; P 5.40 2.88 2.23; P -0.12 5.48 2.36; P 0.63 3.68 1.16; P 4.58 9.81 1.22; P 11.87 0.84 1.21; P 0.00 10.72 2.25; P 2.73 6.78 1.34; P 5.52 0.81 1.18; P 0.58 1.73 2.24; P 4.46 11.88 2.22; P 7.77 6.11 1.83"}}, {"copies": 20, "per_nm²": 12.7, "mean_of_all_copies_eV": {"rev-vdW-DF2": -0.7, "r²SCAN+rVV10": -0.68, "optB88-vdW": -0.65, "RPBE": -0.3}, "in_rev-vdW-DF2": {"copies_by_their_bonds": {"P to 1 Si": 8, "P to 1 Ir and 1 Si": 6, "P to 2 Ir and 1 Si": 2, "P to 1 Ir": 2, "P to 2 Ir": 2}, "bonds_to_the_slab_Å": {"P–Ir": "2.35 to 2.56", "P–Si": "2.26 to 2.86"}, "to_the_nearest_other_copy_Å": "2.23 to 2.30", "contacts_of_bonding_length_between_copies": {"P–P": 22}, "mean_bader_charge_e": -0.13, "work_function_eV": 5.1, "largest_move_of_a_slab_atom_Å": 0.43, "the_last_copy_is_bonded": "P to 2 Ir", "the_last_copy's_wavenumbers_cm-1": "269 336 378", "structure_Å": "P 1.78 7.32 1.72; P 4.07 3.95 2.57; P 9.59 6.46 1.31; P 2.51 5.16 1.45; P -1.38 8.93 1.66; P 0.22 12.43 1.31; P 1.27 1.76 2.34; P 0.26 10.35 2.28; P -2.07 13.71 2.27; P 9.00 1.03 2.41; P 11.15 1.35 1.72; P 6.31 11.13 1.45; P 8.00 2.96 1.66; P 9.63 4.38 2.28; P 5.07 7.73 2.34; P -0.37 7.00 2.41; P 7.30 7.74 2.27; P 7.88 9.92 2.57; P 4.73 9.57 1.07; P 0.93 3.60 1.07"}}, {"copies": 24, "per_nm²": 15.3, "each_further_copy_eV": {"rev-vdW-DF2": -0.48, "r²SCAN+rVV10": -0.51, "optB88-vdW": -0.27, "RPBE": 0.14, "range": "0.65 eV, 186% of their mean size (0.24 eV without RPBE)", "signs": "differ, but only by RPBE's"}, "mean_of_all_copies_eV": {"rev-vdW-DF2": -0.67, "r²SCAN+rVV10": -0.66, "optB88-vdW": -0.58, "RPBE": -0.22}, "in_rev-vdW-DF2": {"copies_by_their_bonds": {"P to 1 Ir and 1 Si": 12, "P to 1 Si": 8, "P to 1 Ir": 4}, "bonds_to_the_slab_Å": {"P–Ir": "2.32 to 2.43", "P–Si": "2.30 to 2.84"}, "to_the_nearest_other_copy_Å": "2.17 to 2.30", "contacts_of_bonding_length_between_copies": {"P–P": 30}, "mean_bader_charge_e": -0.1, "work_function_eV": 4.93, "largest_move_of_a_slab_atom_Å": 0.42, "the_last_copy_is_bonded": "P to 1 Ir and 1 Si", "the_last_copy's_wavenumbers_cm-1": "244 292 335", "structure_Å": "P -0.38 4.06 1.53; P 12.73 -0.05 1.69; P -0.15 6.23 2.28; P 8.26 7.08 1.66; P 9.22 0.26 2.28; P 7.79 2.51 1.67; P 1.62 3.16 1.64; P 5.21 7.01 2.38; P 1.41 1.04 2.38; P 3.36 5.92 1.69; P 6.57 0.58 1.57; P 4.55 3.25 2.39; P 8.36 9.22 2.39; P 1.40 9.40 2.39; P 5.42 9.13 1.64; P 4.46 1.10 1.66; P -1.58 8.48 1.67; P 3.43 10.03 1.53; P -2.81 6.55 1.57; P -2.40 3.43 2.39; P -2.92 10.20 1.62; P 11.08 1.36 1.46; P 1.71 7.33 1.46; P 6.45 4.23 1.62"}}, {"copies": 26, "per_nm²": 16.5, "mean_of_all_copies_eV": {"rev-vdW-DF2": -0.53, "r²SCAN+rVV10": -0.49, "optB88-vdW": -0.44, "RPBE": -0.09}, "in_rev-vdW-DF2": {"copies_by_their_bonds": {"P to 1 Ir and 1 Si": 10, "P to 1 Si": 8, "P to 1 Ir": 6, "P to 2 Ir and 2 Si": 1, "P to 1 Ir and 2 Si": 1}, "bonds_to_the_slab_Å": {"P–Ir": "2.29 to 2.93", "P–Si": "2.30 to 2.86"}, "to_the_nearest_other_copy_Å": "2.16 to 2.33", "contacts_of_bonding_length_between_copies": {"P–P": 37}, "mean_bader_charge_e": -0.07, "work_function_eV": 4.7, "largest_move_of_a_slab_atom_Å": 1.18, "the_last_copy_is_bonded": "P to 1 Ir", "the_last_copy's_wavenumbers_cm-1": "166 255 348", "structure_Å": "P 0.86 10.41 2.34; P 1.92 7.74 1.48; P 8.26 7.11 1.57; P 8.00 9.14 2.38; P 9.78 4.25 2.41; P -1.31 3.37 2.24; P 2.97 9.71 1.80; P 4.10 0.73 1.56; P 6.29 0.57 1.44; P 2.91 5.78 1.75; P 1.25 0.99 2.34; P 6.86 5.61 2.41; P 7.09 11.79 1.61; P 5.84 9.26 1.71; P 1.68 3.00 1.48; P 5.20 7.22 2.47; P 8.49 2.59 1.71; P 3.67 2.77 2.53; P 11.19 1.42 1.46; P 9.33 0.65 2.40; P -0.06 7.42 2.56; P -2.75 6.69 1.61; P -2.76 10.72 1.69; P -1.61 8.69 1.53; P 0.82 4.91 2.06; P 6.42 2.97 2.16"}}], "denser_layers": "With 27 copies PET-MAD's relaxations left no such layer: a copy rose out of contact with the slab (30 starts); one of the slab's atoms left its site (2 starts). DFT didn't try that count. So the last row is where the search ended, and a real layer may saturate before or after it.", "unevenness": "In rev-vdW-DF2 these counts lie above patches of a thinner and a denser layer: 4 (0.29 eV a cell), 18 (0.64 eV a cell), 20 (1.27 eV a cell). Either the copies gather into islands, or the denser layer rebuilds the face, or the cell or the search missed a lower arrangement.", "whether_the_methods_agree_on_further_copies": {"margin_eV": 0.05, "on_each_member's_sign": {"agree": 5, "disagree": 2}, "on_each_pair's_order": {"agree": 12, "disagree": 6, "too_close_to_tell": 3}}, "doubts": ["Some of these results are doubtful; see the notes after them."], "notes_on_the_results": {"doubts": ["With 18, 26 in the cell, atoms of the slab move by up to 1.2 Å, which the listed structures don't show. So those energies include a lifting of atoms or a rebuilding of the face, which wasn't searched for itself. They can lie several eV a cell above the lowest, so no further copy's energy is listed between such a row and the next."]}, "run_times": ["a search for a fragment's layers with the learned potential PET-MAD (124 atoms): 3,946 s on 16 vCPUs (AMD EPYC).", "anneals by molecular dynamics, and relaxations with a learned potential, and not DFT, 10 runs (97 to 122 atoms): 91 to 147 s each on one shared H100.", "relaxations with a learned potential, and not DFT, 10 runs (97 to 122 atoms): 1 to 2 s each on one shared H100.", "rev-vdW-DF2 relaxation of a slab in our DFT code, 39 runs (96 to 122 atoms): 55 to 506 s each on 16 vCPUs (AMD EPYC, Intel Xeon).", "rev-vdW-DF2 single point on a slab in our DFT code, with a search for lower electronic states, 12 runs (96 to 122 atoms): 24 to 477 s each on 16 vCPUs (AMD EPYC).", "r²SCAN+rVV10 single point on a slab in our DFT code, with a search for lower electronic states, 11 runs (96 to 122 atoms): 126 to 242 s each on 16 vCPUs (AMD EPYC).", "optB88-vdW single point on a slab in our DFT code, with a search for lower electronic states, 11 runs (96 to 122 atoms): 24 to 65 s each on 16 vCPUs (AMD EPYC, Intel Xeon).", "RPBE single point on a slab in our DFT code, with a search for lower electronic states, 11 runs (96 to 122 atoms): 22 to 48 s each on 16 vCPUs (AMD EPYC).", "rev-vdW-DF2 force constants of an adsorbate by finite differences in our DFT code, 10 runs (97 to 122 atoms): 154 to 235 s each on 16 vCPUs (AMD EPYC)."]}